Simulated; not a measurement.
{"formula": "HfP2S8", "space_group": "C2/m", "property": "band gap", "method": {"name": "HSE06, without phonons or spin–orbit coupling, but for the values that name the coupling", "program": "dft", "known_error": "In our tests on 150 semiconductors to which it gave 1 to 4 eV, HSE06 missed the measured gap by 0.3 eV on average, and was up to about 1 eV too narrow in ionic ones."}, "notes": ["The change that spin–orbit coupling makes to the gap is from HSE06 made self-consistent with it.", "Coordinates of k are in the reciprocal axes of the conventional cell."], "structure": {"cell": {"a": 9.257, "b": 10.051, "c": 5.706, "beta": 94.97}, "sites": [["Hf", "2a", 0, 0, 0], ["P", "4i", 0.2213, 0, 0.436], ["S", "4i", 0.2383, 0, 0.7901], ["S", "4i", 0.439, 0, 0.3355], ["S", "8j", 0.1253, 0.1649, 0.2822]], "relaxed_in": "r²SCAN+rVV10", "starting_structure": "a calculated one from the Alexandria database"}, "values": {"band_gap_eV": 1.73, "gap_type": "indirect", "valence_top_at": "zone-boundary point k = (0, 0, 0.5)", "conduction_bottom_at": "zone-boundary point k = (0, 1, 0.5)", "least_direct_gap_eV": 1.8, "least_direct_gap_at": "zone-boundary point k = (0, 0, 0.5)", "band_gap_with_spin_orbit_eV": 1.73, "least_direct_gap_with_spin_orbit_eV": 1.8}, "ground_state": {"method": "r²SCAN+rVV10", "program": "dft", "energy_above_hull_meV_per_atom": 89, "band_gap_eV": 1.01, "band_gap_with_spin_orbit_eV": 1.01, "magnetic_order": "none"}, "notes_on_the_results": {"notes": ["The remaining notes are on the crystal's structure and ground state.", "Another structure of this formula, one built by analogy with a form of NbP₂S₈, in space group P-4n2, lies 86 meV per atom below the crystal."]}, "run_times": {"this_property": ["HSE06 single point with band energies (11 atoms, 75 k-points, bands at 4 k-points): 23 s on 16 vCPUs (AMD EPYC).", "HSE06 single point (11 atoms, 16 k-points): 12 s on 16 vCPUs (AMD EPYC).", "HSE06+SOC single point (11 atoms, 16 k-points): 34 s on 16 vCPUs (AMD EPYC).", "Together these used 18 vCPU-minutes."]}}